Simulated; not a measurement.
{"formula": "CaAl2SiO6", "space_group": "Cc", "property": "dielectric response", "method": {"name": "r²SCAN perturbation theory, at 0 K", "program": "dft", "known_error": "In our tests against measurements, in r²SCAN, electronic permittivities of main-group and closed-shell compounds were typically 4% too high (65 crystals), and static ones under 20 were 4% off (85, mostly measured at room temperature)."}, "notes": ["The indices and the reflectance, at normal incidence, hold well below the gap and above the vibrations, and the polarisability is by Clausius and Mossotti's relation. A single permittivity is a mean over directions, and the single index and the reflectance follow from the mean electronic permittivity. The principal indices are listed lowest first, and the birefringence is their spread.", "Tensors have x along a and y in the plane of a and b, and a Born tensor is that of the atom at its site's listed position, with a row for each direction of the field. An element's sites are numbered in the structure's order.", "The listed frequencies are harmonic, at Γ and transverse, with each degenerate set given once. Stability away from Γ wasn't calculated.", "The static permittivity is for a cell that keeps its shape, so it leaves out any part from a piezoelectric strain.", "The remaining notes are on the crystal's structure and ground state.", "The gap in r²SCAN is typically 20 to 30% too narrow, by our tests."], "caution": "The crystal's structure or ground state is in some doubt; see the notes after the results.", "structure": {"cell": {"a": 9.631, "b": 8.631, "c": 5.268, "beta": 105.91}, "sites": [["Ca", "4a", 0, 0.1866, 0], ["Al", "4a", 0.0081, 0.4107, 0.5208], ["Al", "4a", 0.2972, 0.402, 0.9695], ["Si", "4a", 0.2223, 0.0963, 0.5418], ["O", "4a", 0.1065, 0.4266, 0.8833], ["O", "4a", 0.1402, 0.2576, 0.4626], ["O", "4a", 0.1626, 0.0111, 0.7714], ["O", "4a", 0.3737, 0.4742, 0.7329], ["O", "4a", 0.3719, 0.2226, 0.0802], ["O", "4a", 0.3973, 0.0898, 0.634]], "relaxed_in": "r²SCAN", "starting_structure": "a calculated one from the Materials Project"}, "values": {"static_permittivity": 8.86, "electronic_permittivity": 3.0, "ionic_permittivity": 5.86, "refractive_index": 1.73, "principal_refractive_indices": [1.715, 1.728, 1.748], "birefringence": 0.033, "reflectance_below_the_gap": 0.072, "electronic_polarisability_Å3_per_formula_unit": 10.0, "static_permittivity_tensor": [[8.67, 0, -0.25], [0, 8.5, 0], [-0.25, 0, 9.41]], "electronic_permittivity_tensor": [[2.96, 0, 0.04], [0, 2.99, 0], [0.04, 0, 3.04]], "born_charges_e": [{"site": "Ca", "mean": 2.41, "tensor": [[2.23, 0.02, 0.04], [0.05, 2.49, -0.07], [0.02, -0.08, 2.51]]}, {"site": "Al1", "mean": 3.09, "tensor": [[3.12, -0.1, -0.02], [-0.06, 3.14, -0.01], [-0.03, -0.05, 3.02]]}, {"site": "Al2", "mean": 2.57, "tensor": [[2.58, -0.1, 0.07], [-0.02, 2.53, 0.04], [0.08, 0.01, 2.62]]}, {"site": "Si", "mean": 3.35, "tensor": [[3.22, -0.26, 0.01], [-0.03, 3.27, -0.04], [0.02, 0.02, 3.58]]}, {"site": "O1", "mean": -1.94, "tensor": [[-2.12, 0.17, -0.11], [0.13, -1.79, -0.14], [-0.09, -0.11, -1.9]]}, {"site": "O2", "mean": -1.88, "tensor": [[-1.81, 0.55, -0.12], [0.54, -2.16, 0.03], [-0.12, 0, -1.68]]}, {"site": "O3", "mean": -1.9, "tensor": [[-1.58, -0.24, 0.24], [-0.21, -1.78, 0.54], [0.21, 0.59, -2.35]]}, {"site": "O4", "mean": -1.88, "tensor": [[-1.7, -0.03, 0.15], [-0.04, -1.88, 0.13], [0.17, 0.15, -2.05]]}, {"site": "O5", "mean": -1.91, "tensor": [[-1.77, 0.28, -0.09], [0.28, -2.09, -0.05], [-0.11, -0.06, -1.89]]}, {"site": "O6", "mean": -1.92, "tensor": [[-2.16, 0.2, -0.18], [0.06, -1.73, -0.09], [-0.15, -0.03, -1.86]]}], "infrared_active_frequencies_cm-1": [142, 154, 175, 187, 201, 207, 207, 232, 239, 249, 267, 268, 272, 278, 294, 315, 325, 326, 336, 340, 344, 358, 367, 376, 377, 392, 409, 414, 423, 428, 440, 469, 475, 493, 519, 521, 546, 550, 564, 568, 574, 628, 644, 666, 725, 727, 749, 828, 832, 863, 879, 921, 931, 969, 1022, 1025, 1033], "permittivity_that_each_adds": [0.0, 0.38, 0.2, 0.15, 0.07, 0.04, 0.02, 0.08, 0.0, 0.24, 0.31, 0.41, 0.17, 0.03, 0.12, 0.02, 0.05, 0.15, 0.09, 0.0, 0.35, 0.24, 0.05, 0.04, 0.05, 0.1, 0.26, 0.04, 0.01, 0.07, 0.4, 0.37, 0.17, 0.12, 0.01, 0.02, 0.03, 0.0, 0.17, 0.01, 0.06, 0.01, 0.02, 0.0, 0.01, 0.0, 0.25, 0.02, 0.04, 0.07, 0.05, 0.02, 0.1, 0.05, 0.04, 0.04, 0.03], "other_optical_frequencies_cm-1": [], "highest_polar_longitudinal_frequency_cm-1": 1091}, "measured": ["Measured on CaAl2SiO6 (clinopyroxene, C2/c): refractive index 1.735 (at 589 nm, greatest principal value)."], "ground_state": {"method": "r²SCAN", "program": "dft", "energy_above_hull_meV_per_atom": 56, "magnetic_order": "none"}, "notes_on_the_results": {"notes": ["Of the 5.86 that the ions add to the mean permittivity, 0.41 comes from the vibration at 268 cm⁻¹ (kinetic energy 62% O, 19% Al and 13% Ca). The lowest vibration that adds 0.1 or more is at 154 cm⁻¹ (45% O, 27% Ca, 16% Si and 12% Al), and adds 0.38. The polar vibrations' mean frequency, weighted by what each adds and taken over inverse squares, is 293 cm⁻¹.", "The lowest optical vibration's kinetic energy is 70% Ca and 13% O, and the highest one's 62% O and 37% Si.", "The remaining notes are on the crystal's structure and ground state.", "Another structure of this formula, one from the Materials Project in space group C2, lies 36 meV per atom below the crystal."]}, "run_times": {"this_property": ["r²SCAN DFPT Γ-point phonons, permittivity and Born charges with their ground state (20 atoms, 45 k-points, further k-points of its own for the field's response): 30 s on 16 vCPUs (AMD EPYC)."]}}